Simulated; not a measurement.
{"series": "dissociative adsorption, as the site changes (reaction: SiHCl₃(g) → SiCl₃* + H*; crystal: Si; face: (001)-2×1; cover of the other sites: H)", "what_changes": "the site", "about": "These values are gathered from the members' own records, and the series may have further members that aren't given here. A pair of members is compared in the methods that have both. The methods disagree on it if two put it in opposite orders, each by more than any stated margin, and it's otherwise too close to tell if one is within that margin. Signs are counted likewise. A percentage is null where the mean size is within the margin. Agreement between methods doesn't show that they're right.", "quantities": [{"quantity": "the barrier from the lowest earlier minimum on the surface to the saddle, in eV", "methods_and_checks": [{"for": ["at neighbouring atoms of two dimers in one row (bare Si and bare Si)"], "about": "Plane-wave PAW DFT on slabs in the DFT code, with no zero-point terms. A learned potential proposed the structures, r²SCAN+rVV10 converged them, and any other method is a single point on those. This sort of step missed our check against measurements. Against 3 measured activation energies of hydrides' and HCl's sticking on Si(001) and Ge(001), with zero-point terms added and the lowest of our mechanisms for each, r²SCAN+rVV10 was off by 0.33 eV on average (98% of their mean size), and too low in each. On the same structures the error was 0.26 eV (77%) in HSE06-D3(BJ), 0.21 eV (62%) in rev-vdW-DF2, 0.19 eV (57%) in RPBE. An apparent activation energy of sticking is only a rough measure of the saddle's energy from the gas. RPBE has no dispersion term, so can put a state that dispersion binds, as it does a large adsorbed molecule, far too high. The methods' agreement is therefore also counted without it."}, {"for": ["at the two atoms of one dimer (bare Si and bare Si)"], "about": "Plane-wave PAW DFT on slabs in the DFT code, with no zero-point terms. A learned potential proposed the structures, r²SCAN+rVV10 converged them, and any other method is a single point on those. This sort of step missed our check against measurements. Against 3 measured activation energies of hydrides' and HCl's sticking on Si(001) and Ge(001), with zero-point terms added and the lowest of our mechanisms for each, r²SCAN+rVV10 was off by 0.33 eV on average (98% of their mean size), and too low in each. On the same structures the error was 0.26 eV (77%) in HSE06-D3(BJ), 0.21 eV (62%) in rev-vdW-DF2, 0.19 eV (57%) in RPBE. An apparent activation energy of sticking is only a rough measure of the saddle's energy from the gas. RPBE has no dispersion term, so can put a state that dispersion binds, as it does a large adsorbed molecule, far too high. The methods' agreement is therefore also counted without it. A value “on a cluster” is a hybrid's on the slab, corrected to the named method on a cluster that is cut from it, and so isn't independent of that hybrid's."}], "members": [{"member": "at neighbouring atoms of two dimers in one row (bare Si and bare Si)", "r²SCAN+rVV10": 0.13, "HSE06-D3(BJ)": 0.1, "rev-vdW-DF2": -0.03, "RPBE": 0.12}, {"member": "at the two atoms of one dimer (bare Si and bare Si)", "r²SCAN+rVV10": 0.32, "HSE06-D3(BJ)": 0.29, "rev-vdW-DF2": 0.36, "RPBE": 0.53, "ωB97M-V on a cluster": 0.44}], "agreement": {"margin": 0.03, "all methods but RPBE and ωB97M-V on a cluster": {"on_each_member's_sign": {"agree": 1, "disagree": 0, "too_close_to_tell": 1}, "on_each_pair's_order": {"agree": 1, "disagree": 0}}, "all methods": {"on_each_member's_sign": {"agree": 1, "disagree": 0, "too_close_to_tell": 1}, "on_each_pair's_order": {"agree": 1, "disagree": 0}}, "HSE06-D3(BJ) against r²SCAN+rVV10": {"on_each_member's_sign": {"agree": 2, "disagree": 0}, "on_each_pair's_order": {"agree": 1, "disagree": 0}, "mean_difference": -0.03, "mean_absolute_difference_as_percent_of_the_mean_size": 13.3, "mean_absolute_difference_in_changes_between_members_as_percent_of_their_mean_size": 0.0}, "rev-vdW-DF2 against r²SCAN+rVV10": {"on_each_member's_sign": {"agree": 1, "disagree": 0, "too_close_to_tell": 1}, "on_each_pair's_order": {"agree": 1, "disagree": 0}, "mean_difference": -0.06, "mean_absolute_difference_as_percent_of_the_mean_size": 44.4, "mean_absolute_difference_in_changes_between_members_as_percent_of_their_mean_size": 105.3}, "RPBE against r²SCAN+rVV10": {"on_each_member's_sign": {"agree": 2, "disagree": 0}, "on_each_pair's_order": {"agree": 1, "disagree": 0}, "mean_difference": 0.1, "mean_absolute_difference_as_percent_of_the_mean_size": 48.9, "mean_absolute_difference_in_changes_between_members_as_percent_of_their_mean_size": 115.8}}}, {"quantity": "the largest rise on the whole way from the reactants to the products, any desorption included, in eV", "methods_and_checks": [{"for": ["at neighbouring atoms of two dimers in one row (bare Si and bare Si)"], "about": "Plane-wave PAW DFT on slabs in the DFT code, with no zero-point terms. A learned potential proposed the structures, r²SCAN+rVV10 converged them, and any other method is a single point on those. This sort of step missed our check against measurements. Against 3 measured activation energies of hydrides' and HCl's sticking on Si(001) and Ge(001), with zero-point terms added and the lowest of our mechanisms for each, r²SCAN+rVV10 was off by 0.33 eV on average (98% of their mean size), and too low in each. On the same structures the error was 0.26 eV (77%) in HSE06-D3(BJ), 0.21 eV (62%) in rev-vdW-DF2, 0.19 eV (57%) in RPBE. An apparent activation energy of sticking is only a rough measure of the saddle's energy from the gas. RPBE has no dispersion term, so can put a state that dispersion binds, as it does a large adsorbed molecule, far too high. The methods' agreement is therefore also counted without it."}, {"for": ["at the two atoms of one dimer (bare Si and bare Si)"], "about": "Plane-wave PAW DFT on slabs in the DFT code, with no zero-point terms. A learned potential proposed the structures, r²SCAN+rVV10 converged them, and any other method is a single point on those. This sort of step missed our check against measurements. Against 3 measured activation energies of hydrides' and HCl's sticking on Si(001) and Ge(001), with zero-point terms added and the lowest of our mechanisms for each, r²SCAN+rVV10 was off by 0.33 eV on average (98% of their mean size), and too low in each. On the same structures the error was 0.26 eV (77%) in HSE06-D3(BJ), 0.21 eV (62%) in rev-vdW-DF2, 0.19 eV (57%) in RPBE. An apparent activation energy of sticking is only a rough measure of the saddle's energy from the gas. RPBE has no dispersion term, so can put a state that dispersion binds, as it does a large adsorbed molecule, far too high. The methods' agreement is therefore also counted without it. A value “on a cluster” is a hybrid's on the slab, corrected to the named method on a cluster that is cut from it, and so isn't independent of that hybrid's."}], "members": [{"member": "at neighbouring atoms of two dimers in one row (bare Si and bare Si)", "r²SCAN+rVV10": 0.13, "HSE06-D3(BJ)": 0.1, "rev-vdW-DF2": 0.0, "RPBE": 0.31}, {"member": "at the two atoms of one dimer (bare Si and bare Si)", "r²SCAN+rVV10": 0.32, "HSE06-D3(BJ)": 0.29, "rev-vdW-DF2": 0.36, "RPBE": 0.68, "ωB97M-V on a cluster": 0.44}], "agreement": {"margin": 0.03, "all methods but RPBE and ωB97M-V on a cluster": {"on_each_member's_sign": {"agree": 1, "disagree": 0, "too_close_to_tell": 1}, "on_each_pair's_order": {"agree": 1, "disagree": 0}}, "all methods": {"on_each_member's_sign": {"agree": 1, "disagree": 0, "too_close_to_tell": 1}, "on_each_pair's_order": {"agree": 1, "disagree": 0}}, "HSE06-D3(BJ) against r²SCAN+rVV10": {"on_each_member's_sign": {"agree": 2, "disagree": 0}, "on_each_pair's_order": {"agree": 1, "disagree": 0}, "mean_difference": -0.03, "mean_absolute_difference_as_percent_of_the_mean_size": 13.3, "mean_absolute_difference_in_changes_between_members_as_percent_of_their_mean_size": 0.0}, "rev-vdW-DF2 against r²SCAN+rVV10": {"on_each_member's_sign": {"agree": 1, "disagree": 0, "too_close_to_tell": 1}, "on_each_pair's_order": {"agree": 1, "disagree": 0}, "mean_difference": -0.045, "mean_absolute_difference_as_percent_of_the_mean_size": 37.8, "mean_absolute_difference_in_changes_between_members_as_percent_of_their_mean_size": 89.5}, "RPBE against r²SCAN+rVV10": {"on_each_member's_sign": {"agree": 2, "disagree": 0}, "on_each_pair's_order": {"agree": 1, "disagree": 0}, "mean_difference": 0.27, "mean_absolute_difference_as_percent_of_the_mean_size": 120.0, "mean_absolute_difference_in_changes_between_members_as_percent_of_their_mean_size": 94.7}}}, {"quantity": "the saddle's energy from the gas, in eV", "methods_and_checks": [{"for": ["at neighbouring atoms of two dimers in one row (bare Si and bare Si)"], "about": "Plane-wave PAW DFT on slabs in the DFT code, with no zero-point terms. A learned potential proposed the structures, r²SCAN+rVV10 converged them, and any other method is a single point on those. This sort of step missed our check against measurements. Against 3 measured activation energies of hydrides' and HCl's sticking on Si(001) and Ge(001), with zero-point terms added and the lowest of our mechanisms for each, r²SCAN+rVV10 was off by 0.33 eV on average (98% of their mean size), and too low in each. On the same structures the error was 0.26 eV (77%) in HSE06-D3(BJ), 0.21 eV (62%) in rev-vdW-DF2, 0.19 eV (57%) in RPBE. An apparent activation energy of sticking is only a rough measure of the saddle's energy from the gas. RPBE has no dispersion term, so can put a state that dispersion binds, as it does a large adsorbed molecule, far too high. The methods' agreement is therefore also counted without it."}, {"for": ["at the two atoms of one dimer (bare Si and bare Si)"], "about": "Plane-wave PAW DFT on slabs in the DFT code, with no zero-point terms. A learned potential proposed the structures, r²SCAN+rVV10 converged them, and any other method is a single point on those. This sort of step missed our check against measurements. Against 3 measured activation energies of hydrides' and HCl's sticking on Si(001) and Ge(001), with zero-point terms added and the lowest of our mechanisms for each, r²SCAN+rVV10 was off by 0.33 eV on average (98% of their mean size), and too low in each. On the same structures the error was 0.26 eV (77%) in HSE06-D3(BJ), 0.21 eV (62%) in rev-vdW-DF2, 0.19 eV (57%) in RPBE. An apparent activation energy of sticking is only a rough measure of the saddle's energy from the gas. RPBE has no dispersion term, so can put a state that dispersion binds, as it does a large adsorbed molecule, far too high. The methods' agreement is therefore also counted without it. A value “on a cluster” is a hybrid's on the slab, corrected to the named method on a cluster that is cut from it, and so isn't independent of that hybrid's."}], "members": [{"member": "at neighbouring atoms of two dimers in one row (bare Si and bare Si)", "r²SCAN+rVV10": -0.23, "HSE06-D3(BJ)": -0.44, "rev-vdW-DF2": -0.43, "RPBE": 0.31}, {"member": "at the two atoms of one dimer (bare Si and bare Si)", "r²SCAN+rVV10": -0.04, "HSE06-D3(BJ)": -0.23, "rev-vdW-DF2": -0.01, "RPBE": 0.68, "ωB97M-V on a cluster": -0.05}], "agreement": {"margin": 0.03, "all methods but RPBE and ωB97M-V on a cluster": {"on_each_member's_sign": {"agree": 1, "disagree": 0, "too_close_to_tell": 1}, "on_each_pair's_order": {"agree": 1, "disagree": 0}}, "all methods": {"on_each_member's_sign": {"agree": 0, "disagree": 2}, "on_each_pair's_order": {"agree": 1, "disagree": 0}}, "HSE06-D3(BJ) against r²SCAN+rVV10": {"on_each_member's_sign": {"agree": 2, "disagree": 0}, "on_each_pair's_order": {"agree": 1, "disagree": 0}, "mean_difference": -0.2, "mean_absolute_difference_as_percent_of_the_mean_size": 148.1, "mean_absolute_difference_in_changes_between_members_as_percent_of_their_mean_size": 10.5}, "rev-vdW-DF2 against r²SCAN+rVV10": {"on_each_member's_sign": {"agree": 1, "disagree": 0, "too_close_to_tell": 1}, "on_each_pair's_order": {"agree": 1, "disagree": 0}, "mean_difference": -0.085, "mean_absolute_difference_as_percent_of_the_mean_size": 85.2, "mean_absolute_difference_in_changes_between_members_as_percent_of_their_mean_size": 121.1}, "RPBE against r²SCAN+rVV10": {"on_each_member's_sign": {"agree": 0, "disagree": 2}, "on_each_pair's_order": {"agree": 1, "disagree": 0}, "mean_difference": 0.63, "mean_absolute_difference_as_percent_of_the_mean_size": 466.7, "mean_absolute_difference_in_changes_between_members_as_percent_of_their_mean_size": 94.7}}}, {"quantity": "the adsorption energy, in eV", "methods_and_checks": [{"for": ["at neighbouring atoms of two dimers in one row (bare Si and bare Si)"], "about": "Plane-wave PAW DFT on slabs in the DFT code, with no zero-point terms. A learned potential proposed the structures, r²SCAN+rVV10 converged them, and any other method is a single point on those. This sort of step missed our check against measurements. Against 3 measured activation energies of hydrides' and HCl's sticking on Si(001) and Ge(001), with zero-point terms added and the lowest of our mechanisms for each, r²SCAN+rVV10 was off by 0.33 eV on average (98% of their mean size), and too low in each. On the same structures the error was 0.26 eV (77%) in HSE06-D3(BJ), 0.21 eV (62%) in rev-vdW-DF2, 0.19 eV (57%) in RPBE. An apparent activation energy of sticking is only a rough measure of the saddle's energy from the gas. RPBE has no dispersion term, so can put a state that dispersion binds, as it does a large adsorbed molecule, far too high. The methods' agreement is therefore also counted without it."}, {"for": ["at the two atoms of one dimer (bare Si and bare Si)"], "about": "Plane-wave PAW DFT on slabs in the DFT code, with no zero-point terms. A learned potential proposed the structures, r²SCAN+rVV10 converged them, and any other method is a single point on those. This sort of step missed our check against measurements. Against 3 measured activation energies of hydrides' and HCl's sticking on Si(001) and Ge(001), with zero-point terms added and the lowest of our mechanisms for each, r²SCAN+rVV10 was off by 0.33 eV on average (98% of their mean size), and too low in each. On the same structures the error was 0.26 eV (77%) in HSE06-D3(BJ), 0.21 eV (62%) in rev-vdW-DF2, 0.19 eV (57%) in RPBE. An apparent activation energy of sticking is only a rough measure of the saddle's energy from the gas. RPBE has no dispersion term, so can put a state that dispersion binds, as it does a large adsorbed molecule, far too high. The methods' agreement is therefore also counted without it. A value “on a cluster” is a hybrid's on the slab, corrected to the named method on a cluster that is cut from it, and so isn't independent of that hybrid's."}], "members": [{"member": "at neighbouring atoms of two dimers in one row (bare Si and bare Si)", "r²SCAN+rVV10": -0.36, "HSE06-D3(BJ)": -0.54, "rev-vdW-DF2": -0.4, "RPBE": 0.19}, {"member": "at the two atoms of one dimer (bare Si and bare Si)", "r²SCAN+rVV10": -0.36, "HSE06-D3(BJ)": -0.52, "rev-vdW-DF2": -0.37, "RPBE": 0.15, "ωB97M-V on a cluster": -0.5}], "agreement": {"margin": 0.03, "all methods but RPBE and ωB97M-V on a cluster": {"on_each_member's_sign": {"agree": 2, "disagree": 0}, "on_each_pair's_order": {"agree": 0, "disagree": 0, "too_close_to_tell": 1}}, "all methods": {"on_each_member's_sign": {"agree": 0, "disagree": 2}, "on_each_pair's_order": {"agree": 0, "disagree": 0, "too_close_to_tell": 1}}, "HSE06-D3(BJ) against r²SCAN+rVV10": {"on_each_member's_sign": {"agree": 2, "disagree": 0}, "on_each_pair's_order": {"agree": 0, "disagree": 0, "too_close_to_tell": 1}, "mean_difference": -0.17, "mean_absolute_difference_as_percent_of_the_mean_size": 47.2, "mean_absolute_difference_in_changes_between_members_as_percent_of_their_mean_size": null}, "rev-vdW-DF2 against r²SCAN+rVV10": {"on_each_member's_sign": {"agree": 2, "disagree": 0}, "on_each_pair's_order": {"agree": 0, "disagree": 0, "too_close_to_tell": 1}, "mean_difference": -0.025, "mean_absolute_difference_as_percent_of_the_mean_size": 6.9, "mean_absolute_difference_in_changes_between_members_as_percent_of_their_mean_size": null}, "RPBE against r²SCAN+rVV10": {"on_each_member's_sign": {"agree": 0, "disagree": 2}, "on_each_pair's_order": {"agree": 0, "disagree": 0, "too_close_to_tell": 1}, "mean_difference": 0.53, "mean_absolute_difference_as_percent_of_the_mean_size": 147.2, "mean_absolute_difference_in_changes_between_members_as_percent_of_their_mean_size": null}}}, {"quantity": "the reaction energy, in eV", "methods_and_checks": [{"for": ["at neighbouring atoms of two dimers in one row (bare Si and bare Si)"], "about": "Plane-wave PAW DFT on slabs in the DFT code, with no zero-point terms. A learned potential proposed the structures, r²SCAN+rVV10 converged them, and any other method is a single point on those. This sort of step missed our check against measurements. Against 3 measured activation energies of hydrides' and HCl's sticking on Si(001) and Ge(001), with zero-point terms added and the lowest of our mechanisms for each, r²SCAN+rVV10 was off by 0.33 eV on average (98% of their mean size), and too low in each. On the same structures the error was 0.26 eV (77%) in HSE06-D3(BJ), 0.21 eV (62%) in rev-vdW-DF2, 0.19 eV (57%) in RPBE. An apparent activation energy of sticking is only a rough measure of the saddle's energy from the gas. RPBE has no dispersion term, so can put a state that dispersion binds, as it does a large adsorbed molecule, far too high. The methods' agreement is therefore also counted without it."}, {"for": ["at the two atoms of one dimer (bare Si and bare Si)"], "about": "Plane-wave PAW DFT on slabs in the DFT code, with no zero-point terms. A learned potential proposed the structures, r²SCAN+rVV10 converged them, and any other method is a single point on those. This sort of step missed our check against measurements. Against 3 measured activation energies of hydrides' and HCl's sticking on Si(001) and Ge(001), with zero-point terms added and the lowest of our mechanisms for each, r²SCAN+rVV10 was off by 0.33 eV on average (98% of their mean size), and too low in each. On the same structures the error was 0.26 eV (77%) in HSE06-D3(BJ), 0.21 eV (62%) in rev-vdW-DF2, 0.19 eV (57%) in RPBE. An apparent activation energy of sticking is only a rough measure of the saddle's energy from the gas. RPBE has no dispersion term, so can put a state that dispersion binds, as it does a large adsorbed molecule, far too high. The methods' agreement is therefore also counted without it. A value “on a cluster” is a hybrid's on the slab, corrected to the named method on a cluster that is cut from it, and so isn't independent of that hybrid's."}], "members": [{"member": "at neighbouring atoms of two dimers in one row (bare Si and bare Si)", "r²SCAN+rVV10": -2.65, "HSE06-D3(BJ)": -2.87, "rev-vdW-DF2": -2.65, "RPBE": -1.86}, {"member": "at the two atoms of one dimer (bare Si and bare Si)", "r²SCAN+rVV10": -2.56, "HSE06-D3(BJ)": -2.75, "rev-vdW-DF2": -2.38, "RPBE": -1.58, "ωB97M-V on a cluster": -2.68}], "agreement": {"margin": 0.03, "all methods but RPBE and ωB97M-V on a cluster": {"on_each_member's_sign": {"agree": 2, "disagree": 0}, "on_each_pair's_order": {"agree": 1, "disagree": 0}}, "all methods": {"on_each_member's_sign": {"agree": 2, "disagree": 0}, "on_each_pair's_order": {"agree": 1, "disagree": 0}}, "HSE06-D3(BJ) against r²SCAN+rVV10": {"on_each_member's_sign": {"agree": 2, "disagree": 0}, "on_each_pair's_order": {"agree": 1, "disagree": 0}, "mean_difference": -0.205, "mean_absolute_difference_as_percent_of_the_mean_size": 7.9, "mean_absolute_difference_in_changes_between_members_as_percent_of_their_mean_size": 33.3}, "rev-vdW-DF2 against r²SCAN+rVV10": {"on_each_member's_sign": {"agree": 2, "disagree": 0}, "on_each_pair's_order": {"agree": 1, "disagree": 0}, "mean_difference": 0.09, "mean_absolute_difference_as_percent_of_the_mean_size": 3.5, "mean_absolute_difference_in_changes_between_members_as_percent_of_their_mean_size": 200.0}, "RPBE against r²SCAN+rVV10": {"on_each_member's_sign": {"agree": 2, "disagree": 0}, "on_each_pair's_order": {"agree": 1, "disagree": 0}, "mean_difference": 0.885, "mean_absolute_difference_as_percent_of_the_mean_size": 34.0, "mean_absolute_difference_in_changes_between_members_as_percent_of_their_mean_size": 211.1}}}]}